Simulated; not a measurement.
{"conductor": "Mo (bcc)", "space_group": "Im-3m (229)", "shape": "a free-standing (111) film", "atoms_in_the_bare_cut's_repeat": "Mo8", "nominal_thickness_nm_at_r²SCAN's_lattice": 0.73, "series": ["The (111) films of Mo (bcc)", "Conductors' bare films of about 0.7 nm in thickness"], "about": "The ballistic conductance counts the channels that are open along the current, with the atoms at rest. It's the most that this perfect periodic structure could pass, with ideal contacts, and isn't a resistivity: a real line conducts far less once it's longer than a mean free path, and roughness can scatter its surface's states most.", "method": "Plane-wave PAW DFT in VASP, in r²SCAN, PBEsol, RPBE and PBEsol+SOC, at 450 eV, with the datasets Mo_pv, about 15 Å of vacuum and no dipole correction. The structure is r²SCAN's, and in PBEsol and RPBE it's scaled evenly to that method's own bulk volume, without being relaxed again. PBEsol+SOC adds spin–orbit coupling to PBEsol's converged potential, without further self-consistency. The self-consistent run, which gives the work function, has a Gaussian smearing of 0.06 eV, and k-points that span 60 Å or more. In its fixed potential we took the bands and their slopes at 580 k-points in r²SCAN, on a mesh that is 3 times as fine near the Fermi level. Our own script then continued each level linearly across its cell of that mesh, found the chemical potential at 300 K, and averaged the number of open channels over the electrons' energies. The bulk's values are calculated likewise, along the same direction. The nominal thickness is that of a layer that holds the conductor's atoms at the bulk's mean volume for an atom. The excess energy is at 0 K, over as much of the bulk crystal as its atoms make. 1 fΩ m² is 10⁻¹⁵ Ω m², and one quantum is 77.5 µS.", "structure_found_by": "It's a flat cut through the crystal. It keeps r²SCAN's bulk lattice along its plane, in the shortest repeat. PBEsol relaxed all its atoms, both as cut and from a shaken start with no symmetry. The shaken one ended no lower, to within 5 meV, so r²SCAN then relaxed the other. Longer repeats and other packings weren't searched, so it needn't be the lowest form, and a real film might reconstruct or break up. r²SCAN's relaxation has 0.1 eV of smearing, and k-points that span 40 Å or more. With those it also tried a start with parallel moments and one with mixed signs. No moment of 0.1 μB stayed that lowers the cell by 3 meV, so the final runs start with no spin.", "tests": "Our sums gave free electrons' exact conductance within 1% in one, two and three dimensions, but they can miscount at a node or a small gap, usually upwards, unless the mesh there is very fine. Several metals' bulk conductances are within about 1% of those that a second code, our DFT code, gave by another method, and CoSi's and CuAl2's within 3%. A finer mesh moved most tested bulks' by at most about 1%. In seven films, of Cu, Ru, Mo, NiAl, MoP, CoSi and NbAs, a cutoff of 600 eV, 5 Å more vacuum, denser k-points or a finer mesh for the bands moved r²SCAN's conductance by at most 1.1%, its excess energy by 0.4% and its work function by 0.03 eV (0.7%). ", "lab_check": "The conductance hasn't been checked against measurements. The work functions missed our check, on 24 clean faces of ten elements, in films of 1.5 nm or more, against Derry, Kern and Worth's recommended values (as arXiv:1902.07811 quotes them). On average r²SCAN's were 0.28 eV (5.9%) off, PBEsol's 0.20 eV (4.2%) and RPBE's 0.41 eV (8.7%), mostly too low, where our mark was 5%. Their changes between faces were 38 to 43% off, against a mark of 35%, though about 89% had the right sign.", "results": {"r²SCAN": {"ballistic_conductance_along": {"[10-1]": {"in_quanta_of_2e2_over_h_per_nm_of_width": 7.47, "per_area_of_the_cross_section_per_fOhm_m2": 0.795, "the_bulk's_per_fOhm_m2": 1.15, "over_the_bulk's": 0.691, "quanta_with_the_chemical_potential_shifted_by_eV": {"-0.2": 6.68, "-0.1": 7.07, "+0.1": 5.01, "+0.2": 4.88}, "conductivity_over_the_bulk's_if_all_states_had_one_lifetime": 0.268}, "[1-21]": {"in_quanta_of_2e2_over_h_per_nm_of_width": 7.63, "per_area_of_the_cross_section_per_fOhm_m2": 0.811, "the_bulk's_per_fOhm_m2": 1.19, "over_the_bulk's": 0.681, "quanta_with_the_chemical_potential_shifted_by_eV": {"-0.2": 6.83, "-0.1": 7.26, "+0.1": 4.99, "+0.2": 4.79}, "conductivity_over_the_bulk's_if_all_states_had_one_lifetime": 0.268}}, "density_of_states_at_the_chemical_potential_per_eV_and_atom_of_the_conductor": 0.978, "the_bulk's_density_of_states": 0.543, "work_function_eV": 4.09, "excess_energy_eV_per_atom": 0.897, "excess_energy_per_nominal_surface_J_m2": 3.33}, "PBEsol": {"lengths_scaled_by": 0.992, "ballistic_conductance_along": {"[10-1]": {"in_quanta_of_2e2_over_h_per_nm_of_width": 7.28, "per_area_of_the_cross_section_per_fOhm_m2": 0.78, "the_bulk's_per_fOhm_m2": 1.23, "over_the_bulk's": 0.632, "quanta_with_the_chemical_potential_shifted_by_eV": {"-0.2": 7.08, "-0.1": 7.4, "+0.1": 4.84, "+0.2": 5.11}, "conductivity_over_the_bulk's_if_all_states_had_one_lifetime": 0.247}, "[1-21]": {"in_quanta_of_2e2_over_h_per_nm_of_width": 7.42, "per_area_of_the_cross_section_per_fOhm_m2": 0.796, "the_bulk's_per_fOhm_m2": 1.28, "over_the_bulk's": 0.622, "quanta_with_the_chemical_potential_shifted_by_eV": {"-0.2": 7.18, "-0.1": 7.54, "+0.1": 4.85, "+0.2": 5.01}, "conductivity_over_the_bulk's_if_all_states_had_one_lifetime": 0.247}}, "density_of_states_at_the_chemical_potential_per_eV_and_atom_of_the_conductor": 0.959, "the_bulk's_density_of_states": 0.584, "work_function_eV": 4.19, "excess_energy_eV_per_atom": 0.918, "excess_energy_per_nominal_surface_J_m2": 3.47}, "RPBE": {"lengths_scaled_by": 1.0062, "ballistic_conductance_along": {"[10-1]": {"in_quanta_of_2e2_over_h_per_nm_of_width": 7.24, "per_area_of_the_cross_section_per_fOhm_m2": 0.766, "the_bulk's_per_fOhm_m2": 1.17, "over_the_bulk's": 0.656, "quanta_with_the_chemical_potential_shifted_by_eV": {"-0.2": 6.81, "-0.1": 7.21, "+0.1": 4.86, "+0.2": 5.44}, "conductivity_over_the_bulk's_if_all_states_had_one_lifetime": 0.257}, "[1-21]": {"in_quanta_of_2e2_over_h_per_nm_of_width": 7.38, "per_area_of_the_cross_section_per_fOhm_m2": 0.78, "the_bulk's_per_fOhm_m2": 1.21, "over_the_bulk's": 0.645, "quanta_with_the_chemical_potential_shifted_by_eV": {"-0.2": 6.93, "-0.1": 7.35, "+0.1": 4.85, "+0.2": 5.36}, "conductivity_over_the_bulk's_if_all_states_had_one_lifetime": 0.257}}, "density_of_states_at_the_chemical_potential_per_eV_and_atom_of_the_conductor": 1.01, "the_bulk's_density_of_states": 0.602, "work_function_eV": 3.92, "excess_energy_eV_per_atom": 0.794, "excess_energy_per_nominal_surface_J_m2": 2.92}, "PBEsol+SOC": {"lengths_scaled_by": 0.992, "ballistic_conductance_along": {"[10-1]": {"in_quanta_of_2e2_over_h_per_nm_of_width": 7.16, "per_area_of_the_cross_section_per_fOhm_m2": 0.768, "the_bulk's_per_fOhm_m2": 1.22, "over_the_bulk's": 0.628, "quanta_with_the_chemical_potential_shifted_by_eV": {"-0.2": 6.56, "-0.1": 7.06, "+0.1": 4.53, "+0.2": 4.7}, "conductivity_over_the_bulk's_if_all_states_had_one_lifetime": 0.238}, "[1-21]": {"in_quanta_of_2e2_over_h_per_nm_of_width": 7.28, "per_area_of_the_cross_section_per_fOhm_m2": 0.781, "the_bulk's_per_fOhm_m2": 1.27, "over_the_bulk's": 0.617, "quanta_with_the_chemical_potential_shifted_by_eV": {"-0.2": 6.61, "-0.1": 7.18, "+0.1": 4.53, "+0.2": 4.6}, "conductivity_over_the_bulk's_if_all_states_had_one_lifetime": 0.238}}, "density_of_states_at_the_chemical_potential_per_eV_and_atom_of_the_conductor": 0.972, "the_bulk's_density_of_states": 0.583}}, "agreement_on_the_conductance_per_area": {"[10-1]": {"range_across_methods_as_percent_of_their_mean": 4, "it_is": "below the bulk's in every method"}, "[1-21]": {"range_across_methods_as_percent_of_their_mean": 4, "it_is": "below the bulk's in every method"}}, "inside_the_film": {"about": "In r²SCAN. The shares of the conductance along [10-1] weigh each state by its projections on the atoms' spheres, which favour d orbitals.", "layers": 8, "spacings_of_the_top_layers_in_the_bulk_and_here_A": [[0.911, 0.756], [0.911, 0.776], [0.91, 0.96]], "percent_of_the_conductance_by_layer_from_the_top": [["Mo", 16.5], ["Mo", 10.8], ["Mo", 15.1], ["Mo", 7.6], ["Mo", 7.6], ["Mo", 15.1], ["Mo", 10.8], ["Mo", 16.5]]}, "structure_in_r²SCAN": {"repeat_A": [[4.4605, 0.0, 0.0], [2.2303, 3.8629, 0.0]], "currents'_directions": {"[10-1]": [1.0, 0.0, 0.0], "[1-21]": [0.0, -1.0, 0.0]}, "atoms_A": [["Mo", 2.23, 1.288, 7.738], ["Mo", 0.0, 0.0, 8.494], ["Mo", 4.461, 2.575, 9.27], ["Mo", 2.23, 1.288, 10.229], ["Mo", 0.0, 0.0, 11.171], ["Mo", 4.461, 2.575, 12.13], ["Mo", 2.23, 1.288, 12.906], ["Mo", 0.0, 0.0, 13.662]]}, "run_times": ["r²SCAN relaxation of a bulk crystal, in VASP, 2 runs (1 atoms): 13 to 24 s each on 16 vCPUs (AMD EPYC).", "r²SCAN bands of a bulk crystal, in VASP (1 atoms): 185 s on 16 vCPUs (AMD EPYC).", "PBEsol relaxation of a bulk crystal, in VASP, 2 runs (1 atoms): 6 to 12 s each on 16 vCPUs (AMD EPYC).", "PBEsol bands of a bulk crystal, in VASP (1 atoms): 104 s on 16 vCPUs (AMD EPYC).", "RPBE relaxation of a bulk crystal, in VASP, 2 runs (1 atoms): 9 to 10 s each on 16 vCPUs (AMD EPYC).", "RPBE bands of a bulk crystal, in VASP (1 atoms): 79 s on 16 vCPUs (AMD EPYC).", "PBEsol bands with spin–orbit coupling of a bulk crystal, in VASP (1 atoms): 336 s on 16 vCPUs (AMD EPYC).", "PBEsol relaxation of a film, in VASP, 2 runs (8 atoms): 167 to 344 s each on 16 vCPUs (AMD EPYC).", "r²SCAN relaxation of a film, in VASP (8 atoms): 349 s on 16 vCPUs (AMD EPYC).", "r²SCAN single point of a film, in VASP, 2 runs (8 atoms): 386 to 396 s each on 16 vCPUs (AMD EPYC).", "r²SCAN bands of a film, in VASP (8 atoms): 8,972 s on 16 vCPUs (Intel Xeon).", "r²SCAN single point of a bulk crystal, in VASP (1 atoms): 40 s on 16 vCPUs (AMD EPYC).", "PBEsol bands of a film, in VASP (8 atoms): 1,044 s on 16 vCPUs (AMD EPYC).", "PBEsol single point of a bulk crystal, in VASP (1 atoms): 35 s on 16 vCPUs (AMD EPYC).", "RPBE bands of a film, in VASP (8 atoms): 890 s on 16 vCPUs (AMD EPYC).", "RPBE single point of a bulk crystal, in VASP (1 atoms): 20 s on 16 vCPUs (AMD EPYC).", "PBEsol bands with spin–orbit coupling of a film, in VASP (8 atoms): 5,351 s on 16 vCPUs (Intel Xeon)."]}